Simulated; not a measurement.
{"series": "Decomposition of WO(L)4 in the gas", "what_changes": "the ligand L", "about": "These values are gathered from the members' own records, and the series may have further members that aren't given here. A pair of members is compared in the methods that have both. The methods disagree on it if two put it in opposite orders, each by more than any stated margin, and it's otherwise too close to tell if one is within that margin. Signs are counted likewise. A percentage is null where the mean size is within the margin. Agreement between methods doesn't show that they're right.", "quantities": [{"quantity": "log10 of the forward rate per second of the first step of decomposition, or of a ceiling on it, at 300 °C", "methods_and_checks": ["Single points in Gaussian bases in the DFT code, on PBE0-D3(BJ) structures, for the single steps that a search with the learned potential OrbMol-v2 found likeliest. Saddles have transition-state theory's rates, and bonds that break without one a ceiling, from rejoining at every collision. The rates are for 10 Pa of the vapour in 100 Pa of N2, and are forward ones alone, so less is lost where the products rejoin. Surfaces, chains and routes of several steps aren't counted, and can be far faster. Against 5 measured rates of silanes' and aluminium alkyls' eliminations at high pressure, the rates were off by a mean factor of 18.1 in ωB97M-V, 19.8 in PBE0-D3(BJ) and 86.0 in r²SCAN-D4. As free-energy barriers, in ωB97M-V, 8 differences between them of over 0.2 eV (0.68 on average) were 29% off, and 100% had the right sign. So ωB97M-V missed our pass mark (tenfold, with differences under 50% off and 85% right in sign). No transition metal's rate was checked, nor the slowing at low pressure."], "members": [{"member": "WOBr4", "note": "In ωB97M-V at 300 °C the fastest is WOBr4 → WOBr3 + Br, which has only a ceiling. It's for single molecules, with no oligomer counted. Its own record has doubts.", "ωB97M-V": -0.5, "PBE0-D3(BJ)": -2.6, "r²SCAN-D4": -3.9, "ωB97M(2)": -2.6, "CCSD(T)": -2.1}, {"member": "WOCl4", "note": "In ωB97M-V at 300 °C the fastest is WOCl4 → WOCl3 + Cl, which has only a ceiling. Each channel is weighted by the share of the formula units that are in its reactant. Its own record has doubts.", "ωB97M-V": -7.3, "PBE0-D3(BJ)": -8.6, "r²SCAN-D4": -10.2, "ωB97M(2)": -8.5, "CCSD(T)": -7.8}, {"member": "WOF4", "note": "In ωB97M-V at 300 °C the fastest is WOF4 → WOF3 + F, which has only a ceiling. Each channel is weighted by the share of the formula units that are in its reactant.", "ωB97M-V": -29.6, "PBE0-D3(BJ)": -29.4, "r²SCAN-D4": -31.9, "ωB97M(2)": -30.4, "CCSD(T)": -30.5}, {"member": "WOI4", "note": "In ωB97M-V at 300 °C the fastest is WOI4 → WOI3 + I, which has only a ceiling. It's for single molecules, with no oligomer counted. Its own record has doubts.", "ωB97M-V": 5.0, "PBE0-D3(BJ)": 3.0, "r²SCAN-D4": 2.7, "ωB97M(2)": 3.1, "CCSD(T)": 3.5}], "agreement": {"margin": 0.5, "all methods": {"on_each_member's_sign": {"agree": 3, "disagree": 0, "too_close_to_tell": 1}, "on_each_pair's_order": {"agree": 6, "disagree": 0}}, "PBE0-D3(BJ) against ωB97M-V": {"on_each_member's_sign": {"agree": 3, "disagree": 0, "too_close_to_tell": 1}, "on_each_pair's_order": {"agree": 6, "disagree": 0}, "mean_difference": -1.3, "mean_absolute_difference_as_percent_of_the_mean_size": 13.2, "mean_absolute_difference_in_changes_between_members_as_percent_of_their_mean_size": 6.9}, "r²SCAN-D4 against ωB97M-V": {"on_each_member's_sign": {"agree": 3, "disagree": 0, "too_close_to_tell": 1}, "on_each_pair's_order": {"agree": 6, "disagree": 0}, "mean_difference": -2.72, "mean_absolute_difference_as_percent_of_the_mean_size": 25.7, "mean_absolute_difference_in_changes_between_members_as_percent_of_their_mean_size": 3.5}, "ωB97M(2) against ωB97M-V": {"on_each_member's_sign": {"agree": 3, "disagree": 0, "too_close_to_tell": 1}, "on_each_pair's_order": {"agree": 6, "disagree": 0}, "mean_difference": -1.5, "mean_absolute_difference_as_percent_of_the_mean_size": 14.2, "mean_absolute_difference_in_changes_between_members_as_percent_of_their_mean_size": 4.2}, "CCSD(T) against ωB97M-V": {"on_each_member's_sign": {"agree": 3, "disagree": 0, "too_close_to_tell": 1}, "on_each_pair's_order": {"agree": 6, "disagree": 0}, "mean_difference": -1.12, "mean_absolute_difference_as_percent_of_the_mean_size": 10.6, "mean_absolute_difference_in_changes_between_members_as_percent_of_their_mean_size": 3.5}}}]}